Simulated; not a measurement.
{"formula": "TaNiSi", "space_group": "P2_1/m", "property": "orbital make-up of the electronic states", "method": {"name": "r²SCAN, with Löwdin's projections of the states", "program": "our DFT code", "known_error": "In our tests on 61 crystals, our DFT code and VASP agreed within 0.05 eV on a centre and 1 point on a share nine times in ten, but another choice of orbitals often changes a share by 10 to 60% of itself, and typically moves a centre by 0.1 eV, or by 0.3 for an early metal's d and 0.7 for a metal's p."}, "notes": ["Our DFT code projects the states on free atoms' orbitals, made orthogonal by Löwdin's method, and our own script averages over energy, so counts and shares are approximate.", "A shell's centre is the mean energy of the middle 80% of its filled states, over all its element's atoms, and its marks are the means around their 10% and 90% points. Its count includes its share of the bonds, so a formally empty shell has one too.", "Energies are from the Fermi level, and states are counted down to −12 eV, or −17 for Ta 5d and Si 3p. A shell may have gaps between its marks, so its centre is a mean and needn't be a level. Weight in a distant band can pull a mark far out, and the centre too.", "Densities of states are of both spins, and are converged to about 5%, except beside narrow peaks and in dips. Those at the Fermi level are averaged over about 0.1 eV, so beside a steep edge they take in its tail.", "The rest of the states lies in shells that aren't named, such as most elements' outer s, or in no orbital, as between the atoms. Most metals' empty p shells aren't projected on, so their neighbours' counts and shares take in part of that weight.", "These states are calculated without spin–orbit coupling, which would split Ta 5d."], "caution": "The crystal's structure or ground state is in some doubt; see the notes after the results.", "structure": {"cell": {"a": 6.175, "b": 3.664, "c": 10.579, "beta": 90.65}, "sites": [["Ta", "2e", 0.014, 0.25, 0.2037], ["Ta", "2e", 0.5185, 0.25, 0.1171], ["Ta", "2e", 0.6469, 0.25, 0.4252], ["Ni", "2e", 0.0099, 0.25, 0.5891], ["Ni", "2e", 0.1607, 0.25, 0.9533], ["Ni", "2e", 0.643, 0.25, 0.7029], ["Si", "2e", 0.2252, 0.25, 0.4104], ["Si", "2e", 0.2794, 0.25, 0.7464], ["Si", "2e", 0.7804, 0.25, 0.922]], "relaxed_in": "r²SCAN", "starting_structure": "a calculated one from the Alexandria database"}, "values": {"filled_shells": {"Ta 5d": {"electrons_per_atom": 4.2, "centre_eV": -3.14, "lower_mark_eV": -7.2, "upper_mark_eV": -0.6}, "Ni 3d": {"electrons_per_atom": 8.8, "centre_eV": -2.82, "lower_mark_eV": -4.6, "upper_mark_eV": -1.3}, "Si 3p": {"electrons_per_atom": 3.1, "centre_eV": -4.51, "lower_mark_eV": -7.0, "upper_mark_eV": -1.8}}, "states_at_the_fermi_level_per_eV_per_atom": 0.56, "mean_states_per_eV_per_atom_in_ranges_from_the_fermi_level": {"−1.5 to 0 eV": 0.54, "−0.3 to 0 eV": 0.46, "0 to 0.3 eV": 0.64, "0 to 1.5 eV": 0.54}, "shares_at_the_fermi_level_percent": {"Ta 5d": 52, "Ni 3d": 35, "Si 3p": 8, "the rest": 5}, "states_at_the_fermi_level_per_eV_per_atom_of_its_element": {"Ta 5d": 0.87, "Ni 3d": 0.58, "Si 3p": 0.14}}, "ground_state": {"method": "r²SCAN", "program": "our DFT code", "energy_above_hull_meV_per_atom": 48, "magnetic_order": "none"}, "notes_on_the_results": {"notes": ["Within 1.5 eV of the Fermi level the density of states, per eV and atom and averaged over about 0.1 eV, is highest (0.88) at −1.35 eV. Within 1.5 eV of the Fermi level it is lowest (0.29) at −0.75 eV.", "The remaining notes are on the crystal's structure and ground state.", "The crystal lies 48 meV per atom above another structure of this formula, one from the Materials Project in space group Pnma."]}, "run_times": {"this_property": ["Our DFT code, r²SCAN single point with density of states (18 atoms, 240 k-points, 1,386-point k-mesh for the density of states): 2.4 min on 16 vCPUs (Intel Xeon)."]}}